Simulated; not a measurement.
{"formula": "Sc3HfAg2", "space_group": "P4/mmm", "property": "relaxed structure and formation energy", "method": {"name": "r²SCAN", "program": "dft", "known_error": "On alloys and other crystals with few anions or none in our tests, it missed measured formation enthalpies by 0.05 eV per atom and volumes by 1.5% on average. Its competing phases and elements may have used any of our builds. Put on one zero, their energies agreed within 0.13 meV per atom in nine of ten, but about one magnetic run in fifty ended in another state."}, "notes": ["A learned potential took the relaxation's first steps, and DFT finished it. No distortion of lower symmetry was looked for, except any that an order of spins or orbitals brings, so the crystal may be unstable against one.", "The values with spin–orbit coupling rest on a further run, with no atom moved and the spins started along c. All the others leave it out.", "The hull is built from a list of measured and predicted phases of these elements, in the same method. Most of those were relaxed by a learned potential and then loosely by DFT, which in a few left the potential's cell as it was.", "In our tests the cohesive energies of 22 transition metals missed by 0.4 eV per atom on average, and a compound carries its elements' errors in proportion.", "The states at the Fermi level are averaged over about 0.1 eV.", "A label such as Sc1 counts that element's sites, in the structure's order.", "The formation energy is relative to hcp Sc (ferromagnetic in r²SCAN, unlike the real metal; the moments lower that metal by about 40 meV per Sc atom), hcp Hf and fcc Ag.", "Our list of phases has no other structure of this formula, so none was compared."], "caution": "Some of these results are doubtful; see the notes after them.", "values": {"formation_energy_eV_per_atom": -0.148, "energy_above_hull_meV_per_atom": 38, "cohesive_energy_eV_per_atom": 4.18, "band_gap_eV": 0.0, "states_at_fermi_level_per_eV_per_atom": 0.86, "unenhanced_sommerfeld_coefficient_mJ_per_K2_per_mol_of_atoms": 2.02, "density_g_per_cm3": 6.97, "volume_Å3_per_atom": 21.0, "magnetic_order": "antiferromagnetic", "kind_of_order_is_decided_in_this_method": false, "net_moment_μB_per_formula_unit": 0.0, "formation_energy_with_spin_orbit_eV_per_atom": -0.153, "band_gap_with_spin_orbit_eV": 0.0, "states_at_fermi_level_with_spin_orbit_per_eV_per_atom": 0.89, "dimensions_of_bonding": 3, "is_polar": false, "nearest_neighbours_Å": {"Sc–Ag": 2.94, "Sc–Hf": 3.18}, "neighbours": {"Sc1": "8 Ag at 2.94 Å and 6 Sc (4 at 3.31 and 2 at 3.61 Å)", "Sc2": "4 Ag at 2.96 Å, 4 Hf at 3.18 Å and 5 Sc (4 at 3.31 and 1 at 3.61 Å)", "Hf": "8 Sc at 3.18 Å and 4 Hf at 3.31 Å [cuboctahedron]", "Ag": "8 Sc (4 at 2.94 and 4 at 2.96 Å) and 4 Ag at 3.31 Å"}, "shortest_distances_of_other_pairs_Å": {"Hf–Ag": 3.97}, "lowest_mixture_of_other_formulas": [{"formula": "Sc2Ag", "space_group": "Fd-3m", "share_of_atoms": 0.467, "formation_energy_eV_per_atom": -0.195, "structure_is_from": "Alexandria"}, {"formula": "ScAg", "space_group": "Pm-3m", "share_of_atoms": 0.356, "formation_energy_eV_per_atom": -0.266, "structure_is_from": "the Materials Project"}, {"formula": "ScHf15", "space_group": "P-6m2", "share_of_atoms": 0.178, "formation_energy_eV_per_atom": -0.004, "structure_is_by_analogy": true}], "energy_above_that_mixture_meV_per_atom": 38}, "structure": {"cell": {"a": 3.308, "c": 11.51}, "sites": [["Sc", "1a", 0, 0, 0], ["Sc", "2g", 0, 0, 0.3132], ["Hf", "1d", 0.5, 0.5, 0.5], ["Ag", "2h", 0.5, 0.5, 0.1554]], "relaxed_in": "r²SCAN", "before_relaxation": {"source": "a calculated one from the Alexandria database", "space_group": "P4/mmm", "cell": {"a": 3.327, "c": 11.479}, "sites": [["Sc", "1a", 0, 0, 0], ["Sc", "2g", 0, 0, 0.3157], ["Hf", "1d", 0.5, 0.5, 0.5], ["Ag", "2h", 0.5, 0.5, 0.1562]]}}, "notes_on_the_results": {"notes": ["The magnetic order is undecided, since the lowest states are too close to rank with confidence. DFT often gives a metal weak moments that the real one lacks, so this one's may not be real.", "Spin–orbit coupling takes its largest spin moment from 0.22 to 0.15 μB."]}, "run_times": {"relaxation_and_ground_state": ["The learned potential PET-MAD, first guess at the structure, which DFT may not use (6 atoms): 14 s on 4 vCPUs (AMD EPYC).", "r²SCAN single point, 12 runs: from 6 s (6 atoms, 256 k-points, light settings) to 53 s (12 atoms, 128 k-points, spin-polarised, light settings) on 4 vCPUs (AMD EPYC), summing to 3.9 min.", "r²SCAN single point (12 atoms, 384 k-points, spin-polarised): 41 s on 16 vCPUs (AMD EPYC).", "r²SCAN relaxation (6 atoms, 288 k-points, 4 steps): 17 s on 4 vCPUs (AMD EPYC).", "r²SCAN relaxation (6 atoms, 726 k-points, 4 steps): 9 s on 16 vCPUs (AMD EPYC).", "r²SCAN single point with band energies (12 atoms, 384 k-points, bands at 101 k-points, spin-polarised): 40 s on 16 vCPUs (AMD EPYC).", "r²SCAN single point with density of states (12 atoms, 72 k-points, 576-point k-mesh for the density of states, spin-polarised): 18 s on 16 vCPUs (AMD EPYC).", "r²SCAN+SOC single point with density of states (12 atoms, 72 k-points, 576-point k-mesh for the density of states): 72 s on 16 vCPUs (AMD EPYC).", "Together these used 66 vCPU-minutes."]}}